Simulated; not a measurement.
{"material": "amorphous Ga₀.₉Lu₀.₁O₁.₀₉N₀.₂₇ on GaN", "family": "amorphous insulators on GaN and silicon carbide", "design": {"channel": "GaN", "host": "Ga", "guest": "Lu", "share": 0.1, "nitrogen": 0.2}, "what": "one periodic stack of amorphous Ga₀.₉Lu₀.₁O₁.₀₉N₀.₂₇ and GaN(0001), with two interfaces", "formula": "Ga171Lu6H18N137O69", "method": "Quenched from the melt with the learned potential PET-MAD, and partly relaxed in r²SCAN with the channel's inner planes held. The barriers use this stack's line-up, HSE06 edges for the channel, and dielectric-dependent PBE0 edges for the vibrating glass. The channel is two mirrored halves, whose backs are capped with hydrogen and face each other across a gap.", "check_against_measurements": {"summary": "Barriers for holes were compared with 18 photoemission values from three groups, mostly of simple oxides on GaN. A change of insulator within one group's values was 0.63 eV off, against 1.03 eV for predicting no change, but among the metal oxides alone it was hardly better than predicting no change. Barriers for electrons failed the same check (1.6 eV off, no better than no change), and oxynitrides, the interface's own dipole and the other properties are unchecked.", "properties": {"barrier for holes": {"bar": "missed, with an error in a change of 0.63 eV, where 0.5 was allowed and predicting no change gives 1.03", "least_change_taken_as_resolved": "0.65 eV"}}, "failed": {"barrier for electrons": "an error in a change of 1.63 eV, against a bar of 0.50 and 1.60 for predicting no change"}}, "known_limit": "Against 12 measured cases on GaN and SiC, ten of this method's conduction edges were within about 0.8 eV, as often high as low. MgO's was about 3 eV too low, and that of an oxide of Al and Ti 1.5 eV too high. So a change in the barrier for electrons between insulators was no better than predicting none.", "caveats": ["By our own rule, a cell is partly crystallised if its cations' strongest Bragg peak is over half a perfect crystal's. Glassy ones have 0.15 to 0.4 of it, and some lie between.", "The hybrid's gaps of these glasses can miss those of real films by about 2 eV either way. Silica's is 9.9 eV against a measured 8.9 (Afanas'ev and Stesmans, 2000), and MgO's barriers on GaN are 2.3 eV for holes and 0.1 for electrons, against a measured 1.2 and 2.8 (Supardan and colleagues, 2019)."], "against_photoemission": "This very pair wasn't compared. In the check's Ga₂O₃ on GaN, the insulator's conduction edge over the channel's valence edge is 0.38 eV below one group's measured value, and the barrier for holes is within 0.1 eV of one group's measured value. Nitrogen moves the valence edge, and this design may miss by another amount.", "quench_ps": 14.4, "partly_crystallised": false, "strongest_bragg_peak_of_the_cations": 0.164, "barriers_ev": {"electrons": 0.516, "holes": 0.329}, "r2scan_gap_at_one_k_point_ev": 1.349, "largest_force_left_ev_angstrom": 0.12, "structure_from_learned_potential": {"lattice_angstrom": [[9.567, 5.524, 0.0], [-9.567, 5.524, 0.0], [0.0, 0.0, 47.901]], "sites_fractional": [["Ga", 0.9953, 0.5068, 0.5837], ["Ga", 0.1597, 0.8331, 0.5864], ["Ga", 0.9961, 0.9999, 0.5853], ["Ga", 0.1617, 0.3355, 0.5861], ["Ga", 0.3284, 0.6665, 0.587], ["Ga", 0.3295, 0.1668, 0.5883], ["Ga", 0.491, 0.4972, 0.5851], ["Ga", 0.6593, 0.8295, 0.5861], ["Ga", 0.4943, 0.9963, 0.5846], ["Ga", 0.661, 0.3332, 0.583], ["Ga", 0.8219, 0.6634, 0.583], ["Ga", 0.8278, 0.1641, 0.5855], ["N", 0.1641, 0.6707, 0.5723], ["N", 0.3273, 0.9988, 0.5733], ["N", 0.1628, 0.168, 0.5733], ["N", 0.3264, 0.4996, 0.5722], ["N", 0.4958, 0.8315, 0.5721], ["N", 0.4921, 0.3312, 0.5719], ["N", 0.656, 0.6641, 0.5716], ["N", 0.8285, 0.9982, 0.5728], ["N", 0.6624, 0.1642, 0.572], ["N", 0.8269, 0.4988, 0.5706], ["N", 0.9938, 0.8326, 0.5722], ["N", 0.9932, 0.3344, 0.573], ["Ga", 0.1674, 0.668, 0.5315], ["Ga", 0.3323, 0.0001, 0.532], ["Ga", 0.1669, 0.1673, 0.5321], ["Ga", 0.3325, 0.5002, 0.5317], ["Ga", 0.4995, 0.8326, 0.5316], ["Ga", 0.4981, 0.3328, 0.5314], ["Ga", 0.6647, 0.6663, 0.5311], ["Ga", 0.8327, 0.9995, 0.5317], ["Ga", 0.6664, 0.166, 0.5312], ["Ga", 0.8327, 0.4997, 0.5304], ["Ga", 0.9999, 0.8336, 0.5314], ["Ga", 0.9994, 0.3333, 0.5317], ["N", 0.0, 0.5, 0.5182], ["N", 0.1667, 0.8333, 0.5182], ["N", 0.0, 0.0, 0.5182], ["N", 0.1667, 0.3333, 0.5182], ["N", 0.3333, 0.6667, 0.5182], ["N", 0.3333, 0.1667, 0.5182], ["N", 0.5, 0.5, 0.5182], ["N", 0.6667, 0.8333, 0.5182], ["N", 0.5, 0.0, 0.5182], ["N", 0.6667, 0.3333, 0.5182], ["N", 0.8333, 0.6667, 0.5182], ["N", 0.8333, 0.1667, 0.5182], ["Ga", 0.0, 0.5, 0.4773], ["Ga", 0.1667, 0.8333, 0.4773], ["Ga", 0.0, 0.0, 0.4773], ["Ga", 0.1667, 0.3333, 0.4773], ["Ga", 0.3333, 0.6667, 0.4773], ["Ga", 0.3333, 0.1667, 0.4773], ["Ga", 0.5, 0.5, 0.4773], ["Ga", 0.6667, 0.8333, 0.4773], ["Ga", 0.5, 0.0, 0.4773], ["Ga", 0.6667, 0.3333, 0.4773], ["Ga", 0.8333, 0.6667, 0.4773], ["Ga", 0.8333, 0.1667, 0.4773], ["N", 0.1667, 0.6667, 0.4639], ["N", 0.3333, 1.0, 0.4639], ["N", 0.1667, 0.1667, 0.4639], ["N", 0.3333, 0.5, 0.4639], ["N", 0.5, 0.8333, 0.4639], ["N", 0.5, 0.3333, 0.4639], ["N", 0.6667, 0.6667, 0.4639], ["N", 0.8333, 1.0, 0.4639], ["N", 0.6667, 0.1667, 0.4639], ["N", 0.8333, 0.5, 0.4639], ["N", 0.0, 0.8333, 0.4639], ["N", 1.0, 0.3333, 0.4639], ["Ga", 0.1667, 0.6667, 0.4231], ["Ga", 0.3333, 1.0, 0.4231], ["Ga", 0.1667, 0.1667, 0.4231], ["Ga", 0.3333, 0.5, 0.4231], ["Ga", 0.5, 0.8333, 0.4231], ["Ga", 0.5, 0.3333, 0.4231], ["Ga", 0.6667, 0.6667, 0.4231], ["Ga", 0.8333, 1.0, 0.4231], ["Ga", 0.6667, 0.1667, 0.4231], ["Ga", 0.8333, 0.5, 0.4231], ["Ga", 0.0, 0.8333, 0.4231], ["Ga", 1.0, 0.3333, 0.4231], ["N", 0.0, 0.5, 0.4097], ["N", 0.1667, 0.8333, 0.4097], ["N", 0.0, 0.0, 0.4097], ["N", 0.1667, 0.3333, 0.4097], ["N", 0.3333, 0.6667, 0.4097], ["N", 0.3333, 0.1667, 0.4097], ["N", 0.5, 0.5, 0.4097], ["N", 0.6667, 0.8333, 0.4097], ["N", 0.5, 0.0, 0.4097], ["N", 0.6667, 0.3333, 0.4097], ["N", 0.8333, 0.6667, 0.4097], ["N", 0.8333, 0.1667, 0.4097], ["Ga", 0.0, 0.5, 0.3689], ["Ga", 0.1667, 0.8333, 0.3689], ["Ga", 0.0, 0.0, 0.3689], ["Ga", 0.1667, 0.3333, 0.3689], ["Ga", 0.3333, 0.6667, 0.3689], ["Ga", 0.3333, 0.1667, 0.3689], ["Ga", 0.5, 0.5, 0.3689], ["Ga", 0.6667, 0.8333, 0.3689], ["Ga", 0.5, 0.0, 0.3689], ["Ga", 0.6667, 0.3333, 0.3689], ["Ga", 0.8333, 0.6667, 0.3689], ["Ga", 0.8333, 0.1667, 0.3689], ["N", 0.1667, 0.6667, 0.3555], ["N", 0.3333, 1.0, 0.3555], ["N", 0.1667, 0.1667, 0.3555], ["N", 0.3333, 0.5, 0.3555], ["N", 0.5, 0.8333, 0.3555], ["N", 0.5, 0.3333, 0.3555], ["N", 0.6667, 0.6667, 0.3555], ["N", 0.8333, 1.0, 0.3555], ["N", 0.6667, 0.1667, 0.3555], ["N", 0.8333, 0.5, 0.3555], ["N", 0.0, 0.8333, 0.3555], ["N", 1.0, 0.3333, 0.3555], ["H", 0.3333, 1.0, 0.3342], ["H", 0.1667, 0.1667, 0.3342], ["H", 0.3333, 0.5, 0.3342], ["H", 0.5, 0.8333, 0.3342], ["H", 0.6667, 0.6667, 0.3342], ["H", 0.6667, 0.1667, 0.3342], ["H", 0.8333, 0.5, 0.3342], ["H", 0.0, 0.8333, 0.3342], ["H", 1.0, 0.3333, 0.3342], ["Ga", 0.0044, 0.5021, 0.0015], ["Ga", 0.1757, 0.8334, 0.0008], ["Ga", 0.0014, 0.9954, 0.0024], ["Ga", 0.1742, 0.3363, 0.0043], ["Ga", 0.3349, 0.6654, 0.999], ["Ga", 0.3393, 0.166, 0.001], ["Ga", 0.512, 0.5026, 0.9989], ["Ga", 0.6715, 0.8315, 0.9974], ["Ga", 0.506, 1.0, 1.0], ["Ga", 0.6699, 0.3287, 0.9998], ["Ga", 0.84, 0.668, 0.9998], ["Ga", 0.8406, 0.1672, 0.0013], ["N", 0.171, 0.6657, 0.0138], ["N", 0.3402, 0.0004, 0.0138], ["N", 0.1705, 0.1652, 0.0142], ["N", 0.3429, 0.5032, 0.0136], ["N", 0.5035, 0.8316, 0.0119], ["N", 0.5057, 0.3326, 0.013], ["N", 0.6757, 0.6695, 0.0136], ["N", 0.8357, 0.999, 0.0133], ["N", 0.6724, 0.1651, 0.0137], ["N", 0.835, 0.4986, 0.0131], ["N", 0.0065, 0.8309, 0.014], ["N", 0.0046, 0.3353, 0.0143], ["Ga", 0.1678, 0.6668, 0.0545], ["Ga", 0.3344, 0.0, 0.0544], ["Ga", 0.1673, 0.166, 0.0549], ["Ga", 0.3361, 0.5019, 0.0543], ["Ga", 0.5009, 0.833, 0.0533], ["Ga", 0.501, 0.3339, 0.054], ["Ga", 0.6679, 0.6674, 0.0539], ["Ga", 0.8326, 0.999, 0.0542], ["Ga", 0.667, 0.1665, 0.0544], ["Ga", 0.833, 0.5, 0.0541], ["Ga", 0.0004, 0.8321, 0.0545], ["Ga", 0.9999, 0.3335, 0.055], ["N", 0.0, 0.5, 0.0676], ["N", 0.1667, 0.8333, 0.0676], ["N", 0.0, 0.0, 0.0676], ["N", 0.1667, 0.3333, 0.0676], ["N", 0.3333, 0.6667, 0.0676], ["N", 0.3333, 0.1667, 0.0676], ["N", 0.5, 0.5, 0.0676], ["N", 0.6667, 0.8333, 0.0676], ["N", 0.5, 0.0, 0.0676], ["N", 0.6667, 0.3333, 0.0676], ["N", 0.8333, 0.6667, 0.0676], ["N", 0.8333, 0.1667, 0.0676], ["Ga", 0.0, 0.5, 0.1084], ["Ga", 0.1667, 0.8333, 0.1084], ["Ga", 0.0, 0.0, 0.1084], ["Ga", 0.1667, 0.3333, 0.1084], ["Ga", 0.3333, 0.6667, 0.1084], ["Ga", 0.3333, 0.1667, 0.1084], ["Ga", 0.5, 0.5, 0.1084], ["Ga", 0.6667, 0.8333, 0.1084], ["Ga", 0.5, 0.0, 0.1084], ["Ga", 0.6667, 0.3333, 0.1084], ["Ga", 0.8333, 0.6667, 0.1084], ["Ga", 0.8333, 0.1667, 0.1084], ["N", 0.1667, 0.6667, 0.1218], ["N", 0.3333, 1.0, 0.1218], ["N", 0.1667, 0.1667, 0.1218], ["N", 0.3333, 0.5, 0.1218], ["N", 0.5, 0.8333, 0.1218], ["N", 0.5, 0.3333, 0.1218], ["N", 0.6667, 0.6667, 0.1218], ["N", 0.8333, 1.0, 0.1218], ["N", 0.6667, 0.1667, 0.1218], ["N", 0.8333, 0.5, 0.1218], ["N", 0.0, 0.8333, 0.1218], ["N", 1.0, 0.3333, 0.1218], ["Ga", 0.1667, 0.6667, 0.1627], ["Ga", 0.3333, 1.0, 0.1627], ["Ga", 0.1667, 0.1667, 0.1627], ["Ga", 0.3333, 0.5, 0.1627], ["Ga", 0.5, 0.8333, 0.1627], ["Ga", 0.5, 0.3333, 0.1627], ["Ga", 0.6667, 0.6667, 0.1627], ["Ga", 0.8333, 1.0, 0.1627], ["Ga", 0.6667, 0.1667, 0.1627], ["Ga", 0.8333, 0.5, 0.1627], ["Ga", 0.0, 0.8333, 0.1627], ["Ga", 1.0, 0.3333, 0.1627], ["N", 0.0, 0.5, 0.176], ["N", 0.1667, 0.8333, 0.176], ["N", 0.0, 0.0, 0.176], ["N", 0.1667, 0.3333, 0.176], ["N", 0.3333, 0.6667, 0.176], ["N", 0.3333, 0.1667, 0.176], ["N", 0.5, 0.5, 0.176], ["N", 0.6667, 0.8333, 0.176], ["N", 0.5, 0.0, 0.176], ["N", 0.6667, 0.3333, 0.176], ["N", 0.8333, 0.6667, 0.176], ["N", 0.8333, 0.1667, 0.176], ["Ga", 0.0, 0.5, 0.2169], ["Ga", 0.1667, 0.8333, 0.2169], ["Ga", 0.0, 0.0, 0.2169], ["Ga", 0.1667, 0.3333, 0.2169], ["Ga", 0.3333, 0.6667, 0.2169], ["Ga", 0.3333, 0.1667, 0.2169], ["Ga", 0.5, 0.5, 0.2169], ["Ga", 0.6667, 0.8333, 0.2169], ["Ga", 0.5, 0.0, 0.2169], ["Ga", 0.6667, 0.3333, 0.2169], ["Ga", 0.8333, 0.6667, 0.2169], ["Ga", 0.8333, 0.1667, 0.2169], ["N", 0.1667, 0.6667, 0.2302], ["N", 0.3333, 1.0, 0.2302], ["N", 0.1667, 0.1667, 0.2302], ["N", 0.3333, 0.5, 0.2302], ["N", 0.5, 0.8333, 0.2302], ["N", 0.5, 0.3333, 0.2302], ["N", 0.6667, 0.6667, 0.2302], ["N", 0.8333, 1.0, 0.2302], ["N", 0.6667, 0.1667, 0.2302], ["N", 0.8333, 0.5, 0.2302], ["N", 0.0, 0.8333, 0.2302], ["N", 1.0, 0.3333, 0.2302], ["H", 0.3333, 1.0, 0.2515], ["H", 0.1667, 0.1667, 0.2515], ["H", 0.3333, 0.5, 0.2515], ["H", 0.5, 0.8333, 0.2515], ["H", 0.6667, 0.6667, 0.2515], ["H", 0.6667, 0.1667, 0.2515], ["H", 0.8333, 0.5, 0.2515], ["H", 0.0, 0.8333, 0.2515], ["H", 1.0, 0.3333, 0.2515], ["Ga", 0.7448, 0.1243, 0.7972], ["Ga", 0.3171, 0.0402, 0.76], ["O", 0.1793, 0.6562, 0.8709], ["O", 0.8815, 0.7724, 0.7267], ["Ga", 0.0495, 0.7087, 0.8551], ["Ga", 0.1611, 0.0128, 0.641], ["O", 0.8957, 0.7124, 0.6705], ["O", 0.5295, 0.4519, 0.8137], ["O", 0.4098, 0.2523, 0.7676], ["Ga", 0.2553, 0.5958, 0.8409], ["O", 0.9382, 0.0008, 0.8717], ["Ga", 0.8911, 0.9404, 0.8142], ["O", 0.9271, 0.328, 0.8623], ["O", 0.1164, 0.8142, 0.7736], ["O", 0.5862, 0.5539, 0.717], ["O", 0.5958, 0.4318, 0.6687], ["Ga", 0.3535, 0.4028, 0.8367], ["Ga", 0.7915, 0.2886, 0.6976], ["Ga", 0.32, 0.8142, 0.7119], ["O", 0.8001, 0.9008, 0.6749], ["O", 0.1223, 0.2563, 0.7679], ["O", 0.2133, 0.4273, 0.6787], ["O", 0.7039, 0.6735, 0.9053], ["Ga", 0.5139, 0.6159, 0.8848], ["Ga", 0.8358, 0.4933, 0.9471], ["O", 0.6788, 0.8313, 0.625], ["Ga", 0.0964, 0.3834, 0.7902], ["Ga", 0.0176, 0.3417, 0.9484], ["O", 0.9484, 0.0483, 0.7171], ["O", 0.1318, 0.9162, 0.9159], ["O", 0.9514, 0.3513, 0.7217], ["O", 0.8008, 0.6386, 0.6206], ["O", 0.5189, 0.0283, 0.9615], ["Ga", 0.2878, 0.2907, 0.7479], ["Ga", 0.9827, 0.3544, 0.6361], ["Lu", 0.8454, 0.3569, 0.759], ["Lu", 0.2274, 0.6479, 0.9158], ["O", 0.3222, 0.1572, 0.9621], ["N", 0.4394, 0.8755, 0.6814], ["Lu", 0.3512, 0.0155, 0.9343], ["Lu", 0.1496, 0.0674, 0.8839], ["Ga", 0.4287, 0.826, 0.6454], ["Ga", 0.4884, 0.3222, 0.6398], ["Ga", 0.9663, 0.098, 0.754], ["Ga", 0.5726, 0.385, 0.7068], ["O", 0.6692, 0.2599, 0.7931], ["O", 0.933, 0.3893, 0.6706], ["O", 0.6233, 0.2034, 0.6727], ["O", 0.0803, 0.4153, 0.9143], ["Ga", 0.9452, 0.8701, 0.6935], ["O", 0.1254, 0.8337, 0.6261], ["O", 0.9855, 0.5196, 0.6228], ["Ga", 0.8594, 0.407, 0.8335], ["Ga", 0.7641, 0.9743, 0.7083], ["O", 0.6889, 0.8311, 0.9597], ["O", 0.8265, 0.0591, 0.8225], ["O", 0.5458, 0.4621, 0.8773], ["Ga", 0.4274, 0.9167, 0.8137], ["Ga", 0.8035, 0.8193, 0.8731], ["O", 0.5772, 0.9474, 0.7912], ["O", 0.1392, 0.1941, 0.9172], ["N", 0.7024, 0.361, 0.8596], ["Ga", 0.3523, 0.9597, 0.8742], ["O", 0.4679, 0.6013, 0.6715], ["N", 0.5309, 0.5169, 0.96], ["O", 0.7712, 0.768, 0.8299], ["O", 0.0811, 0.0566, 0.8228], ["N", 0.3585, 0.5515, 0.909], ["Ga", 0.5014, 0.2762, 0.8678], ["Ga", 0.2606, 0.0956, 0.7072], ["O", 0.186, 0.835, 0.9621], ["O", 0.1499, 0.3662, 0.6246], ["O", 0.6956, 0.3215, 0.9608], ["O", 0.703, 0.0974, 0.7089], ["Ga", 0.7418, 0.5302, 0.8834], ["O", 0.3886, 0.221, 0.8341], ["O", 0.8555, 0.1864, 0.9616], ["Ga", 0.9559, 0.8016, 0.7623], ["N", 0.8275, 0.1651, 0.6278], ["O", 0.1649, 0.3259, 0.965], ["N", 0.3253, 0.1627, 0.6281], ["O", 0.908, 0.3139, 0.8054], ["O", 0.4754, 0.48, 0.6243], ["Lu", 0.6707, 0.65, 0.6548], ["N", 0.3652, 0.0326, 0.7977], ["Ga", 0.5464, 0.8203, 0.7634], ["O", 0.5737, 0.6789, 0.7759], ["O", 0.176, 0.0701, 0.743], ["Ga", 0.3848, 0.4772, 0.7007], ["Ga", 0.0837, 0.4562, 0.6955], ["Ga", 0.5062, 0.2673, 0.8004], ["Ga", 0.1649, 0.1622, 0.9522], ["Ga", 0.5238, 0.0525, 0.6967], ["N", 0.8571, 0.6704, 0.9582], ["O", 0.3081, 0.4747, 0.7364], ["O", 0.489, 0.9605, 0.8517], ["O", 0.8211, 0.4569, 0.9098], ["O", 0.1872, 0.9085, 0.8531], ["N", 0.3868, 0.1259, 0.8919], ["N", 0.3695, 0.2932, 0.7093], ["O", 0.996, 0.0058, 0.6253], ["Ga", 0.2122, 0.3675, 0.8982], ["Ga", 0.8303, 0.9925, 0.639], ["O", 0.6352, 0.3064, 0.6211], ["N", 0.3319, 0.6678, 0.6257], ["N", 0.6882, 0.1242, 0.9063], ["O", 0.42, 0.5925, 0.8503], ["O", 0.0206, 0.9898, 0.9638], ["Ga", 0.2299, 0.583, 0.7457], ["Ga", 0.7833, 0.2915, 0.8866], ["Lu", 0.017, 0.2152, 0.8449], ["O", 0.5124, 0.993, 0.6238], ["N", 0.3652, 0.0067, 0.7219], ["O", 0.1712, 0.6327, 0.7119], ["O", 0.996, 0.4913, 0.9618], ["Ga", 0.2355, 0.0412, 0.8214], ["Ga", 0.6547, 0.1643, 0.6369], ["Ga", 0.0282, 0.8358, 0.9472], ["O", 0.6288, 0.8181, 0.8792], ["O", 0.1278, 0.9898, 0.6799], ["Ga", 0.9614, 0.6685, 0.6387], ["O", 0.6596, 0.8365, 0.7332], ["N", 0.0794, 0.5195, 0.7696], ["O", 0.284, 0.7318, 0.8134], ["O", 0.9109, 0.9348, 0.7757], ["Ga", 0.6862, 0.1517, 0.9445], ["O", 0.3102, 0.6404, 0.9604], ["O", 0.8291, 0.1499, 0.7623], ["Ga", 0.6924, 0.6802, 0.9451], ["Ga", 0.3944, 0.5447, 0.9468], ["Ga", 0.6626, 0.629, 0.8032], ["O", 0.3746, 0.7686, 0.7475], ["Ga", 0.3215, 0.5139, 0.6441], ["O", 0.7061, 0.3538, 0.7229], ["Ga", 0.6881, 0.6815, 0.7432], ["Ga", 0.1035, 0.6645, 0.7944], ["N", 0.2247, 0.2825, 0.8662], ["N", 0.1945, 0.4188, 0.8225], ["Ga", 0.5861, 0.9528, 0.8875], ["N", 0.9772, 0.5957, 0.8241], ["O", 0.7837, 0.6389, 0.7733], ["O", 0.8984, 0.705, 0.8739], ["O", 0.3925, 0.8693, 0.9047]]}, "structure_after_r2scan": {"lattice_angstrom": [[9.567, 5.524, 0.0], [-9.567, 5.524, 0.0], [0.0, 0.0, 47.901]], "sites_fractional": [["Ga", 0.9957, 0.5071, 0.584], ["Ga", 0.1601, 0.8334, 0.5867], ["Ga", 0.9966, 0.0002, 0.5855], ["Ga", 0.1622, 0.3359, 0.5861], ["Ga", 0.3292, 0.6668, 0.5871], ["Ga", 0.3306, 0.1674, 0.5885], ["Ga", 0.4916, 0.4976, 0.5853], ["Ga", 0.6604, 0.83, 0.5863], ["Ga", 0.4952, 0.9966, 0.5848], ["Ga", 0.6616, 0.3334, 0.583], ["Ga", 0.8225, 0.6636, 0.5835], ["Ga", 0.8284, 0.1646, 0.5857], ["N", 0.1644, 0.671, 0.5723], ["N", 0.3281, 0.999, 0.5734], ["N", 0.1634, 0.1683, 0.5733], ["N", 0.3271, 0.4998, 0.5721], ["N", 0.4968, 0.832, 0.5721], ["N", 0.493, 0.3318, 0.5719], ["N", 0.6569, 0.6645, 0.5717], ["N", 0.8294, 0.9988, 0.5728], ["N", 0.663, 0.1644, 0.5719], ["N", 0.8275, 0.4994, 0.5707], ["N", 0.9941, 0.8328, 0.5723], ["N", 0.9936, 0.3348, 0.5728], ["Ga", 0.1674, 0.6681, 0.5317], ["Ga", 0.3324, 0.0001, 0.5322], ["Ga", 0.167, 0.1674, 0.5322], ["Ga", 0.3326, 0.5003, 0.5317], ["Ga", 0.4996, 0.8327, 0.5317], ["Ga", 0.4981, 0.3329, 0.5315], ["Ga", 0.6648, 0.6664, 0.5313], ["Ga", 0.8328, 0.9996, 0.5318], ["Ga", 0.6664, 0.166, 0.5313], ["Ga", 0.8328, 0.4999, 0.5306], ["Ga", 0.9999, 0.8336, 0.5316], ["Ga", 0.9994, 0.3334, 0.5317], ["N", 0.0, 0.5, 0.5182], ["N", 0.1667, 0.8333, 0.5182], ["N", 0.0, 0.0, 0.5182], ["N", 0.1667, 0.3333, 0.5182], ["N", 0.3333, 0.6667, 0.5182], ["N", 0.3333, 0.1667, 0.5182], ["N", 0.5, 0.5, 0.5182], ["N", 0.6667, 0.8333, 0.5182], ["N", 0.5, 0.0, 0.5182], ["N", 0.6667, 0.3333, 0.5182], ["N", 0.8333, 0.6667, 0.5182], ["N", 0.8333, 0.1667, 0.5182], ["Ga", 0.0, 0.5, 0.4773], ["Ga", 0.1667, 0.8333, 0.4773], ["Ga", 0.0, 0.0, 0.4773], ["Ga", 0.1667, 0.3333, 0.4773], ["Ga", 0.3333, 0.6667, 0.4773], ["Ga", 0.3333, 0.1667, 0.4773], ["Ga", 0.5, 0.5, 0.4773], ["Ga", 0.6667, 0.8333, 0.4773], ["Ga", 0.5, 0.0, 0.4773], ["Ga", 0.6667, 0.3333, 0.4773], ["Ga", 0.8333, 0.6667, 0.4773], ["Ga", 0.8333, 0.1667, 0.4773], ["N", 0.1667, 0.6667, 0.4639], ["N", 0.3333, 1.0, 0.4639], ["N", 0.1667, 0.1667, 0.4639], ["N", 0.3333, 0.5, 0.4639], ["N", 0.5, 0.8333, 0.4639], ["N", 0.5, 0.3333, 0.4639], ["N", 0.6667, 0.6667, 0.4639], ["N", 0.8333, 1.0, 0.4639], ["N", 0.6667, 0.1667, 0.4639], ["N", 0.8333, 0.5, 0.4639], ["N", 0.0, 0.8333, 0.4639], ["N", 1.0, 0.3333, 0.4639], ["Ga", 0.1667, 0.6667, 0.4231], ["Ga", 0.3333, 1.0, 0.4231], ["Ga", 0.1667, 0.1667, 0.4231], ["Ga", 0.3333, 0.5, 0.4231], ["Ga", 0.5, 0.8333, 0.4231], ["Ga", 0.5, 0.3333, 0.4231], ["Ga", 0.6667, 0.6667, 0.4231], ["Ga", 0.8333, 1.0, 0.4231], ["Ga", 0.6667, 0.1667, 0.4231], ["Ga", 0.8333, 0.5, 0.4231], ["Ga", 0.0, 0.8333, 0.4231], ["Ga", 1.0, 0.3333, 0.4231], ["N", 0.0, 0.5, 0.4097], ["N", 0.1667, 0.8333, 0.4097], ["N", 0.0, 0.0, 0.4097], ["N", 0.1667, 0.3333, 0.4097], ["N", 0.3333, 0.6667, 0.4097], ["N", 0.3333, 0.1667, 0.4097], ["N", 0.5, 0.5, 0.4097], ["N", 0.6667, 0.8333, 0.4097], ["N", 0.5, 0.0, 0.4097], ["N", 0.6667, 0.3333, 0.4097], ["N", 0.8333, 0.6667, 0.4097], ["N", 0.8333, 0.1667, 0.4097], ["Ga", 0.0, 0.5, 0.3689], ["Ga", 0.1667, 0.8333, 0.3689], ["Ga", 0.0, 0.0, 0.3689], ["Ga", 0.1667, 0.3333, 0.3689], ["Ga", 0.3333, 0.6667, 0.3689], ["Ga", 0.3333, 0.1667, 0.3689], ["Ga", 0.5, 0.5, 0.3689], ["Ga", 0.6667, 0.8333, 0.3689], ["Ga", 0.5, 0.0, 0.3689], ["Ga", 0.6667, 0.3333, 0.3689], ["Ga", 0.8333, 0.6667, 0.3689], ["Ga", 0.8333, 0.1667, 0.3689], ["N", 0.1667, 0.6667, 0.3555], ["N", 0.3333, 1.0, 0.3555], ["N", 0.1667, 0.1667, 0.3555], ["N", 0.3333, 0.5, 0.3555], ["N", 0.5, 0.8333, 0.3555], ["N", 0.5, 0.3333, 0.3555], ["N", 0.6667, 0.6667, 0.3555], ["N", 0.8333, 1.0, 0.3555], ["N", 0.6667, 0.1667, 0.3555], ["N", 0.8333, 0.5, 0.3555], ["N", 0.0, 0.8333, 0.3555], ["N", 1.0, 0.3333, 0.3555], ["H", 0.3333, 1.0, 0.3342], ["H", 0.1667, 0.1667, 0.3342], ["H", 0.3333, 0.5, 0.3342], ["H", 0.5, 0.8333, 0.3342], ["H", 0.6667, 0.6667, 0.3342], ["H", 0.6667, 0.1667, 0.3342], ["H", 0.8333, 0.5, 0.3342], ["H", 0.0, 0.8333, 0.3342], ["H", 1.0, 0.3333, 0.3342], ["Ga", 0.0046, 0.5029, 0.0012], ["Ga", 0.1758, 0.8342, 0.0004], ["Ga", 0.0016, 0.9964, 0.0021], ["Ga", 0.1739, 0.3369, 0.0041], ["Ga", 0.335, 0.666, 0.9988], ["Ga", 0.3392, 0.167, 0.0006], ["Ga", 0.5119, 0.5036, 0.9986], ["Ga", 0.6716, 0.8322, 0.9974], ["Ga", 0.506, 0.0011, 0.9996], ["Ga", 0.6702, 0.3296, 0.9996], ["Ga", 0.8402, 0.669, 0.9996], ["Ga", 0.8405, 0.1681, 0.0009], ["N", 0.1711, 0.6666, 0.0138], ["N", 0.3403, 0.0014, 0.0136], ["N", 0.1707, 0.1661, 0.0142], ["N", 0.3427, 0.5036, 0.0136], ["N", 0.5037, 0.8327, 0.0119], ["N", 0.506, 0.3333, 0.0129], ["N", 0.6759, 0.6701, 0.0137], ["N", 0.8362, 0.0002, 0.0132], ["N", 0.6728, 0.1661, 0.0136], ["N", 0.8354, 0.4995, 0.0131], ["N", 0.0068, 0.8321, 0.0139], ["N", 0.0046, 0.3361, 0.0142], ["Ga", 0.1677, 0.6669, 0.0543], ["Ga", 0.3344, 0.0002, 0.0542], ["Ga", 0.1673, 0.1661, 0.0548], ["Ga", 0.336, 0.502, 0.0542], ["Ga", 0.5008, 0.8331, 0.0532], ["Ga", 0.501, 0.334, 0.0538], ["Ga", 0.668, 0.6675, 0.0538], ["Ga", 0.8326, 0.9992, 0.054], ["Ga", 0.667, 0.1666, 0.0542], ["Ga", 0.833, 0.5002, 0.054], ["Ga", 0.0004, 0.8322, 0.0544], ["Ga", 0.9998, 0.3336, 0.0548], ["N", 0.0, 0.5, 0.0676], ["N", 0.1667, 0.8333, 0.0676], ["N", 0.0, 0.0, 0.0676], ["N", 0.1667, 0.3333, 0.0676], ["N", 0.3333, 0.6667, 0.0676], ["N", 0.3333, 0.1667, 0.0676], ["N", 0.5, 0.5, 0.0676], ["N", 0.6667, 0.8333, 0.0676], ["N", 0.5, 0.0, 0.0676], ["N", 0.6667, 0.3333, 0.0676], ["N", 0.8333, 0.6667, 0.0676], ["N", 0.8333, 0.1667, 0.0676], ["Ga", 0.0, 0.5, 0.1084], ["Ga", 0.1667, 0.8333, 0.1084], ["Ga", 0.0, 0.0, 0.1084], ["Ga", 0.1667, 0.3333, 0.1084], ["Ga", 0.3333, 0.6667, 0.1084], ["Ga", 0.3333, 0.1667, 0.1084], ["Ga", 0.5, 0.5, 0.1084], ["Ga", 0.6667, 0.8333, 0.1084], ["Ga", 0.5, 0.0, 0.1084], ["Ga", 0.6667, 0.3333, 0.1084], ["Ga", 0.8333, 0.6667, 0.1084], ["Ga", 0.8333, 0.1667, 0.1084], ["N", 0.1667, 0.6667, 0.1218], ["N", 0.3333, 1.0, 0.1218], ["N", 0.1667, 0.1667, 0.1218], ["N", 0.3333, 0.5, 0.1218], ["N", 0.5, 0.8333, 0.1218], ["N", 0.5, 0.3333, 0.1218], ["N", 0.6667, 0.6667, 0.1218], ["N", 0.8333, 1.0, 0.1218], ["N", 0.6667, 0.1667, 0.1218], ["N", 0.8333, 0.5, 0.1218], ["N", 0.0, 0.8333, 0.1218], ["N", 1.0, 0.3333, 0.1218], ["Ga", 0.1667, 0.6667, 0.1627], ["Ga", 0.3333, 1.0, 0.1627], ["Ga", 0.1667, 0.1667, 0.1627], ["Ga", 0.3333, 0.5, 0.1627], ["Ga", 0.5, 0.8333, 0.1627], ["Ga", 0.5, 0.3333, 0.1627], ["Ga", 0.6667, 0.6667, 0.1627], ["Ga", 0.8333, 1.0, 0.1627], ["Ga", 0.6667, 0.1667, 0.1627], ["Ga", 0.8333, 0.5, 0.1627], ["Ga", 0.0, 0.8333, 0.1627], ["Ga", 1.0, 0.3333, 0.1627], ["N", 0.0, 0.5, 0.176], ["N", 0.1667, 0.8333, 0.176], ["N", 0.0, 0.0, 0.176], ["N", 0.1667, 0.3333, 0.176], ["N", 0.3333, 0.6667, 0.176], ["N", 0.3333, 0.1667, 0.176], ["N", 0.5, 0.5, 0.176], ["N", 0.6667, 0.8333, 0.176], ["N", 0.5, 0.0, 0.176], ["N", 0.6667, 0.3333, 0.176], ["N", 0.8333, 0.6667, 0.176], ["N", 0.8333, 0.1667, 0.176], ["Ga", 0.0, 0.5, 0.2169], ["Ga", 0.1667, 0.8333, 0.2169], ["Ga", 0.0, 0.0, 0.2169], ["Ga", 0.1667, 0.3333, 0.2169], ["Ga", 0.3333, 0.6667, 0.2169], ["Ga", 0.3333, 0.1667, 0.2169], ["Ga", 0.5, 0.5, 0.2169], ["Ga", 0.6667, 0.8333, 0.2169], ["Ga", 0.5, 0.0, 0.2169], ["Ga", 0.6667, 0.3333, 0.2169], ["Ga", 0.8333, 0.6667, 0.2169], ["Ga", 0.8333, 0.1667, 0.2169], ["N", 0.1667, 0.6667, 0.2302], ["N", 0.3333, 1.0, 0.2302], ["N", 0.1667, 0.1667, 0.2302], ["N", 0.3333, 0.5, 0.2302], ["N", 0.5, 0.8333, 0.2302], ["N", 0.5, 0.3333, 0.2302], ["N", 0.6667, 0.6667, 0.2302], ["N", 0.8333, 1.0, 0.2302], ["N", 0.6667, 0.1667, 0.2302], ["N", 0.8333, 0.5, 0.2302], ["N", 0.0, 0.8333, 0.2302], ["N", 1.0, 0.3333, 0.2302], ["H", 0.3333, 1.0, 0.2515], ["H", 0.1667, 0.1667, 0.2515], ["H", 0.3333, 0.5, 0.2515], ["H", 0.5, 0.8333, 0.2515], ["H", 0.6667, 0.6667, 0.2515], ["H", 0.6667, 0.1667, 0.2515], ["H", 0.8333, 0.5, 0.2515], ["H", 0.0, 0.8333, 0.2515], ["H", 1.0, 0.3333, 0.2515], ["Ga", 0.7478, 0.1258, 0.7972], ["Ga", 0.3212, 0.0446, 0.7596], ["O", 0.1798, 0.6575, 0.8706], ["O", 0.8828, 0.7736, 0.7271], ["Ga", 0.0497, 0.7097, 0.8546], ["Ga", 0.162, 0.015, 0.6413], ["O", 0.8999, 0.7183, 0.6709], ["O", 0.527, 0.452, 0.8138], ["O", 0.4149, 0.2567, 0.7673], ["Ga", 0.2581, 0.5997, 0.8405], ["O", 0.9394, 0.0015, 0.8711], ["Ga", 0.8932, 0.941, 0.8149], ["O", 0.9279, 0.3309, 0.8622], ["O", 0.1159, 0.8144, 0.7735], ["O", 0.5897, 0.5584, 0.7166], ["O", 0.5998, 0.4353, 0.6686], ["Ga", 0.3555, 0.4085, 0.8368], ["Ga", 0.7943, 0.2907, 0.6976], ["Ga", 0.323, 0.8162, 0.7117], ["O", 0.8013, 0.9032, 0.6751], ["O", 0.1247, 0.2581, 0.7679], ["O", 0.2148, 0.426, 0.6783], ["O", 0.7052, 0.6755, 0.9055], ["Ga", 0.5153, 0.6191, 0.8845], ["Ga", 0.8361, 0.4953, 0.9467], ["O", 0.6814, 0.8334, 0.625], ["Ga", 0.1003, 0.3873, 0.7898], ["Ga", 0.0172, 0.3429, 0.9479], ["O", 0.9508, 0.0483, 0.7173], ["O", 0.1319, 0.9202, 0.9158], ["O", 0.9532, 0.3513, 0.7217], ["O", 0.8024, 0.64, 0.6211], ["O", 0.5183, 0.0301, 0.9613], ["Ga", 0.2902, 0.2924, 0.7479], ["Ga", 0.9843, 0.3554, 0.6364], ["Lu", 0.8483, 0.3591, 0.7592], ["Lu", 0.2281, 0.6513, 0.9153], ["O", 0.3209, 0.1587, 0.9619], ["N", 0.4435, 0.8767, 0.6813], ["Lu", 0.3511, 0.0181, 0.9336], ["Lu", 0.1511, 0.0711, 0.883], ["Ga", 0.4327, 0.8263, 0.6455], ["Ga", 0.4908, 0.3237, 0.6401], ["Ga", 0.9683, 0.0987, 0.7545], ["Ga", 0.5761, 0.3888, 0.707], ["O", 0.6719, 0.2618, 0.7936], ["O", 0.9363, 0.3913, 0.6707], ["O", 0.6247, 0.2057, 0.6726], ["O", 0.0809, 0.4179, 0.9141], ["Ga", 0.9485, 0.8757, 0.6946], ["O", 0.1252, 0.8353, 0.626], ["O", 0.9858, 0.5202, 0.6229], ["Ga", 0.8599, 0.4079, 0.8331], ["Ga", 0.7661, 0.9762, 0.7089], ["O", 0.6882, 0.8308, 0.9598], ["O", 0.828, 0.0601, 0.8225], ["O", 0.5458, 0.4644, 0.8769], ["Ga", 0.4291, 0.9199, 0.8134], ["Ga", 0.8046, 0.8207, 0.8731], ["O", 0.579, 0.9509, 0.791], ["O", 0.1407, 0.197, 0.9166], ["N", 0.7028, 0.3624, 0.8593], ["Ga", 0.3546, 0.9634, 0.8736], ["O", 0.4696, 0.6034, 0.6714], ["N", 0.5307, 0.5177, 0.9598], ["O", 0.7698, 0.7681, 0.8301], ["O", 0.0835, 0.0587, 0.8227], ["N", 0.3601, 0.5553, 0.9088], ["Ga", 0.5021, 0.2779, 0.8678], ["Ga", 0.2647, 0.0994, 0.7071], ["O", 0.1855, 0.8362, 0.9619], ["O", 0.1506, 0.3676, 0.6243], ["O", 0.696, 0.3236, 0.9607], ["O", 0.706, 0.0996, 0.7082], ["Ga", 0.7418, 0.5313, 0.8828], ["O", 0.3913, 0.2166, 0.8342], ["O", 0.8547, 0.188, 0.9614], ["Ga", 0.9545, 0.8011, 0.763], ["N", 0.829, 0.1664, 0.6277], ["O", 0.1626, 0.3253, 0.965], ["N", 0.3272, 0.1636, 0.6282], ["O", 0.9121, 0.3144, 0.8053], ["O", 0.4754, 0.4795, 0.6242], ["Lu", 0.6742, 0.6539, 0.6557], ["N", 0.3659, 0.0338, 0.797], ["Ga", 0.5471, 0.8222, 0.7636], ["O", 0.5703, 0.6784, 0.776], ["O", 0.18, 0.0742, 0.7427], ["Ga", 0.3874, 0.4789, 0.7007], ["Ga", 0.0865, 0.4552, 0.6959], ["Ga", 0.5071, 0.2678, 0.8007], ["Ga", 0.1638, 0.1634, 0.9515], ["Ga", 0.5264, 0.054, 0.6965], ["N", 0.8573, 0.6714, 0.9583], ["O", 0.3073, 0.4753, 0.7359], ["O", 0.4923, 0.9654, 0.8512], ["O", 0.822, 0.4596, 0.9095], ["O", 0.1883, 0.9089, 0.8526], ["N", 0.3875, 0.1277, 0.8918], ["N", 0.3732, 0.2969, 0.7091], ["O", 0.9974, 0.008, 0.6253], ["Ga", 0.2137, 0.3708, 0.8978], ["Ga", 0.8318, 0.9941, 0.6395], ["O", 0.6357, 0.3058, 0.6209], ["N", 0.3344, 0.6686, 0.6257], ["N", 0.6896, 0.1266, 0.9061], ["O", 0.4231, 0.5985, 0.8501], ["O", 0.0209, 0.9911, 0.9636], ["Ga", 0.2322, 0.5863, 0.7455], ["Ga", 0.7843, 0.2944, 0.8865], ["Lu", 0.0187, 0.2214, 0.8441], ["O", 0.5158, 0.9936, 0.6237], ["N", 0.3682, 0.0094, 0.7213], ["O", 0.1748, 0.6338, 0.711], ["O", 0.9951, 0.4914, 0.9618], ["Ga", 0.2366, 0.0409, 0.8211], ["Ga", 0.6565, 0.1653, 0.6371], ["Ga", 0.0278, 0.837, 0.9468], ["O", 0.631, 0.8215, 0.8792], ["O", 0.1299, 0.9943, 0.68], ["Ga", 0.9625, 0.6699, 0.6394], ["O", 0.6606, 0.8382, 0.7335], ["N", 0.0817, 0.5223, 0.7691], ["O", 0.2864, 0.7351, 0.813], ["O", 0.9113, 0.9357, 0.7761], ["Ga", 0.6854, 0.1533, 0.9441], ["O", 0.3095, 0.6396, 0.9605], ["O", 0.8304, 0.1498, 0.762], ["Ga", 0.6926, 0.6806, 0.9448], ["Ga", 0.3943, 0.5454, 0.9463], ["Ga", 0.6596, 0.6297, 0.8037], ["O", 0.3768, 0.7713, 0.7472], ["Ga", 0.3231, 0.5144, 0.6443], ["O", 0.7095, 0.3566, 0.7227], ["Ga", 0.688, 0.683, 0.7437], ["Ga", 0.106, 0.6668, 0.7943], ["N", 0.226, 0.287, 0.8656], ["N", 0.1982, 0.4239, 0.822], ["Ga", 0.5872, 0.9557, 0.8871], ["N", 0.9779, 0.597, 0.8236], ["O", 0.7814, 0.6394, 0.7737], ["O", 0.899, 0.7056, 0.8735], ["O", 0.3933, 0.8719, 0.9042]]}, "definitions": "The barrier for holes is the channel's valence edge less the insulator's, and that for electrons is the insulator's conduction edge less the channel's. By our own rule, the glass's valence edge passes over one filled level for every 20 anions, which in oxides usually puts it 0.2 to 0.7 eV under the highest, and with nitrogen can put it further. Its conduction edge passes over up to as many empty levels that are spread over fewer than ten atoms.", "run_times": ["r²SCAN and HSE06 on the channel's crystal (4 atoms): 11 s on 16 vCPUs (Intel Xeon).", "melt, quench and vibrations of the glass with PET-MAD, 6 runs (123 atoms): 1,770 to 2,508 s each on 4 vCPUs (AMD EPYC).", "r²SCAN relaxation of the glass in the DFT code, 6 runs (123 atoms): 334 to 1,331 s each on 16 vCPUs (Intel Xeon).", "levels of the glass in the DFT code, once with HSE06 and twice with dielectric-dependent PBE0, 6 runs (123 atoms): 601 to 1,377 s each on 16 vCPUs (Intel Xeon).", "melt and quench of the insulator on the channel with PET-MAD, 10 runs (311 atoms): 1,170 to 2,218 s each on 16 vCPUs (AMD EPYC).", "r²SCAN relaxation of the stack in the DFT code, 10 runs (401 atoms): 516 to 1,323 s each on 16 vCPUs (Intel Xeon)."]}